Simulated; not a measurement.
{"formula": "Na2PtF6", "space_group": "P321", "property": "second-order optical susceptibility", "method": {"name": "r²SCAN perturbation theory to third order, for the electrons at low frequency with the ions held", "program": "The DFT code, with our own scripts for the figures over directions", "known_error": "In our tests on 17 crystals with gaps over 1.5 eV in r²SCAN, a main entry was typically 15% from the one measured with infrared light and at worst 3 times it, in NaNO₂, and small entries were far rougher."}, "notes": ["The response has local fields but no excitons, and keeps r²SCAN's own gap, which is about 3.4 eV on its k-mesh, though a mesh can miss the band edges.", "d is half of χ⁽²⁾, in Voigt's notation with x along a and z along c. Symmetry, and Kleinman's at low frequency, gives the entries that aren't listed, and all change sign in the inverted crystal.", "A powder's d is Kurtz and Perry's root mean square over orientations, which ignores phase matching. The largest d is a size, without its sign.", "Miller's ratio is the powder's d over the cube of the mean linear susceptibility.", "The values leave out spin–orbit coupling.", "The remaining notes are on the crystal's structure and ground state.", "In our tests on compounds of Rh, Ir, Pd, Pt or Au with oxygen or a halogen, the gap in r²SCAN was typically 30 to 50% narrower than HSE06's, which may itself be too wide.", "With spin–orbit coupling a gap in r²SCAN is usually too narrow, so it needn't be nearer the real one than the gap without."], "values": {"powder_d_pm_per_V": 0.0, "largest_d_with_pump_and_harmonic_polarised_alike_pm_per_V": 0.01, "light_polarised_for_that_d": "along a", "d_pm_per_V": {"d11": -0.01}, "refractive_indices_for_light_polarised": {"across c": 1.479, "along c": 1.451}, "miller_ratio_pm_per_V": 0.002}, "measured": ["Measured: refractive index 1.469 (single crystal, middle principal value).", "Measured: refractive index 1.448 (single crystal, least principal value)."], "structure": {"cell": {"a": 9.301, "c": 5.11}, "sites": [["Na", "3e", 0.3676, 0, 0], ["Na", "3f", 0.7014, 0, 0.5], ["Pt", "1a", 0, 0, 0], ["Pt", "2d", "1/3", "2/3", 0.4967], ["F", "6g", 0.095, 0.2016, 0.2086], ["F", "6g", 0.1348, 0.5849, 0.2821], ["F", "6g", 0.2208, 0.4671, 0.7107]], "relaxed_in": "r²SCAN", "starting_structure": "a calculated one from the Materials Project"}, "ground_state": {"method": "r²SCAN", "program": "dft", "energy_above_hull_meV_per_atom": 0, "magnetic_order": "none"}, "run_times": {"this_property": ["r²SCAN DFPT Raman tensors and χ⁽²⁾ with their ground state (27 atoms, 12 k-points, 16-point k-mesh for the density and further k-points of its own for the field's response): 76 s on 16 vCPUs (AMD EPYC)."]}}